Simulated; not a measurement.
{"material": "amorphous Zr₀.₉P₀.₁O₂.₀₅ on 4H-SiC", "family": "amorphous insulators on GaN and silicon carbide", "design": {"channel": "4H-SiC", "host": "Zr", "guest": "P", "share": 0.1, "nitrogen": 0}, "what": "one periodic stack of amorphous Zr₀.₉P₀.₁O₂.₀₅ and 4H-SiC(0001), with two interfaces", "formula": "Zr31C120H24O84P4Si120", "method": "Quenched from the melt with the learned potential PET-MAD, and partly relaxed in r²SCAN with the channel's inner planes held. The barriers use this stack's line-up, HSE06 edges for the channel, and dielectric-dependent PBE0 edges for the vibrating glass. The channel is two mirrored halves, whose backs are capped with hydrogen and face each other across a gap.", "check_against_measurements": {"summary": "Barriers for holes were compared with 18 photoemission values from three groups, mostly of simple oxides on GaN. A change of insulator within one group's values was 0.63 eV off, against 1.03 eV for predicting no change, but among the metal oxides alone it was hardly better than predicting no change. Barriers for electrons failed the same check (1.6 eV off, no better than no change), and oxynitrides, the interface's own dipole and the other properties are unchecked.", "properties": {"barrier for holes": {"bar": "missed, with an error in a change of 0.63 eV, where 0.5 was allowed and predicting no change gives 1.03", "least_change_taken_as_resolved": "0.65 eV"}}, "failed": {"barrier for electrons": "an error in a change of 1.63 eV, against a bar of 0.50 and 1.60 for predicting no change"}}, "known_limit": "Against 12 measured cases on GaN and SiC, ten of this method's conduction edges were within about 0.8 eV, as often high as low. MgO's was about 3 eV too low, and that of an oxide of Al and Ti 1.5 eV too high. So a change in the barrier for electrons between insulators was no better than predicting none.", "caveats": ["By our own rule, a cell is partly crystallised if its cations' strongest Bragg peak is over half a perfect crystal's. Glassy ones have 0.15 to 0.4 of it, and some lie between.", "The hybrid's gaps of these glasses can miss those of real films by about 2 eV either way. Silica's is 9.9 eV against a measured 8.9 (Afanas'ev and Stesmans, 2000), and MgO's barriers on GaN are 2.3 eV for holes and 0.1 for electrons, against a measured 1.2 and 2.8 (Supardan and colleagues, 2019)."], "quench_ps": 13.8, "partly_crystallised": false, "strongest_bragg_peak_of_the_cations": 0.232, "barriers_ev": {"electrons": 0.362, "holes": 2.297}, "r2scan_gap_at_one_k_point_ev": 2.493, "largest_force_left_ev_angstrom": 0.129, "structure_from_learned_potential": {"lattice_angstrom": [[9.228, 5.328, 0.0], [-9.228, 5.328, 0.0], [0.0, 0.0, 45.562]], "sites_fractional": [["Si", 0.0, 0.5053, 0.6023], ["Si", 0.1659, 0.8368, 0.6013], ["Si", 0.9996, 0.0044, 0.6019], ["Si", 0.168, 0.3415, 0.6011], ["Si", 0.335, 0.6723, 0.6013], ["Si", 0.3327, 0.1716, 0.6022], ["Si", 0.4998, 0.5046, 0.6021], ["Si", 0.6683, 0.8368, 0.6027], ["Si", 0.5016, 0.0073, 0.6017], ["Si", 0.6665, 0.3388, 0.602], ["Si", 0.8345, 0.6699, 0.6022], ["Si", 0.8338, 0.1723, 0.601], ["C", 0.1673, 0.6705, 0.5879], ["C", 0.3335, 0.0048, 0.588], ["C", 0.1672, 0.1719, 0.5881], ["C", 0.3351, 0.5054, 0.5874], ["C", 0.5024, 0.8395, 0.5886], ["C", 0.4997, 0.3372, 0.5883], ["C", 0.6673, 0.67, 0.5885], ["C", 0.8331, 0.0035, 0.5881], ["C", 0.6667, 0.1722, 0.5876], ["C", 0.8329, 0.5028, 0.5879], ["C", 0.9996, 0.8373, 0.588], ["C", 0.0008, 0.3387, 0.5878], ["Si", 0.1665, 0.6671, 0.5465], ["Si", 0.3334, 0.001, 0.5465], ["Si", 0.1668, 0.1675, 0.5465], ["Si", 0.3337, 0.5008, 0.5462], ["Si", 0.5006, 0.8346, 0.5467], ["Si", 0.4999, 0.3339, 0.5466], ["Si", 0.6668, 0.6671, 0.5468], ["Si", 0.8331, 0.0002, 0.5466], ["Si", 0.6665, 0.1677, 0.5463], ["Si", 0.8331, 0.5002, 0.5465], ["Si", 0.9997, 0.8339, 0.5465], ["Si", 0.0002, 0.3344, 0.5464], ["C", 0.1667, 0.5, 0.5325], ["C", 0.3333, 0.8333, 0.5325], ["C", 0.1667, 1.0, 0.5325], ["C", 0.3333, 0.3333, 0.5325], ["C", 0.5, 0.6667, 0.5325], ["C", 0.5, 0.1667, 0.5325], ["C", 0.6667, 0.5, 0.5325], ["C", 0.8333, 0.8333, 0.5325], ["C", 0.6667, 1.0, 0.5325], ["C", 0.8333, 0.3333, 0.5325], ["C", 0.0, 0.6667, 0.5325], ["C", 0.0, 0.1667, 0.5325], ["Si", 0.1667, 0.5, 0.4909], ["Si", 0.3333, 0.8333, 0.4909], ["Si", 0.1667, 1.0, 0.4909], ["Si", 0.3333, 0.3333, 0.4909], ["Si", 0.5, 0.6667, 0.4909], ["Si", 0.5, 0.1667, 0.4909], ["Si", 0.6667, 0.5, 0.4909], ["Si", 0.8333, 0.8333, 0.4909], ["Si", 0.6667, 1.0, 0.4909], ["Si", 0.8333, 0.3333, 0.4909], ["Si", 0.0, 0.6667, 0.4909], ["Si", 0.0, 0.1667, 0.4909], ["C", 0.1667, 0.6667, 0.4771], ["C", 0.3333, 0.0, 0.4771], ["C", 0.1667, 0.1667, 0.4771], ["C", 0.3333, 0.5, 0.4771], ["C", 0.5, 0.8333, 0.4771], ["C", 0.5, 0.3333, 0.4771], ["C", 0.6667, 0.6667, 0.4771], ["C", 0.8333, 0.0, 0.4771], ["C", 0.6667, 0.1667, 0.4771], ["C", 0.8333, 0.5, 0.4771], ["C", 0.0, 0.8333, 0.4771], ["C", 0.0, 0.3333, 0.4771], ["Si", 0.1667, 0.6667, 0.4357], ["Si", 0.3333, 0.0, 0.4357], ["Si", 0.1667, 0.1667, 0.4357], ["Si", 0.3333, 0.5, 0.4357], ["Si", 0.5, 0.8333, 0.4357], ["Si", 0.5, 0.3333, 0.4357], ["Si", 0.6667, 0.6667, 0.4357], ["Si", 0.8333, 0.0, 0.4357], ["Si", 0.6667, 0.1667, 0.4357], ["Si", 0.8333, 0.5, 0.4357], ["Si", 0.0, 0.8333, 0.4357], ["Si", 0.0, 0.3333, 0.4357], ["C", 1.0, 0.5, 0.422], ["C", 0.1667, 0.8333, 0.422], ["C", 0.0, 0.0, 0.422], ["C", 0.1667, 0.3333, 0.422], ["C", 0.3333, 0.6667, 0.422], ["C", 0.3333, 0.1667, 0.422], ["C", 0.5, 0.5, 0.422], ["C", 0.6667, 0.8333, 0.422], ["C", 0.5, 1.0, 0.422], ["C", 0.6667, 0.3333, 0.422], ["C", 0.8333, 0.6667, 0.422], ["C", 0.8333, 0.1667, 0.422], ["Si", 1.0, 0.5, 0.3804], ["Si", 0.1667, 0.8333, 0.3804], ["Si", 0.0, 0.0, 0.3804], ["Si", 0.1667, 0.3333, 0.3804], ["Si", 0.3333, 0.6667, 0.3804], ["Si", 0.3333, 0.1667, 0.3804], ["Si", 0.5, 0.5, 0.3804], ["Si", 0.6667, 0.8333, 0.3804], ["Si", 0.5, 1.0, 0.3804], ["Si", 0.6667, 0.3333, 0.3804], ["Si", 0.8333, 0.6667, 0.3804], ["Si", 0.8333, 0.1667, 0.3804], ["C", 0.1667, 0.6667, 0.3666], ["C", 0.3333, 0.0, 0.3666], ["C", 0.1667, 0.1667, 0.3666], ["C", 0.3333, 0.5, 0.3666], ["C", 0.5, 0.8333, 0.3666], ["C", 0.5, 0.3333, 0.3666], ["C", 0.6667, 0.6667, 0.3666], ["C", 0.8333, 0.0, 0.3666], ["C", 0.6667, 0.1667, 0.3666], ["C", 0.8333, 0.5, 0.3666], ["C", 0.0, 0.8333, 0.3666], ["C", 0.0, 0.3333, 0.3666], ["H", 0.1667, 0.6667, 0.3431], ["H", 0.3333, 0.0, 0.3431], ["H", 0.1667, 0.1667, 0.3431], ["H", 0.3333, 0.5, 0.3431], ["H", 0.5, 0.8333, 0.3431], ["H", 0.5, 0.3333, 0.3431], ["H", 0.6667, 0.6667, 0.3431], ["H", 0.8333, 0.0, 0.3431], ["H", 0.6667, 0.1667, 0.3431], ["H", 0.8333, 0.5, 0.3431], ["H", 0.0, 0.8333, 0.3431], ["H", 0.0, 0.3333, 0.3431], ["Si", 0.9998, 0.4987, 0.0002], ["Si", 0.171, 0.8384, 0.9999], ["Si", 0.0035, 0.0035, 0.9994], ["Si", 0.1683, 0.3325, 0.0004], ["Si", 0.3361, 0.6628, 0.9985], ["Si", 0.3373, 0.1669, 0.0019], ["Si", 0.501, 0.4928, 0.9988], ["Si", 0.667, 0.8323, 0.9982], ["Si", 0.4983, 0.9955, 0.0013], ["Si", 0.6657, 0.3296, 0.0024], ["Si", 0.8416, 0.663, 0.9979], ["Si", 0.8322, 0.1629, 0.9991], ["C", 0.1689, 0.6668, 0.0122], ["C", 0.3351, 0.9998, 0.0152], ["C", 0.1683, 0.1668, 0.0143], ["C", 0.3364, 0.4979, 0.0134], ["C", 0.5004, 0.8284, 0.0138], ["C", 0.5013, 0.3328, 0.0153], ["C", 0.6708, 0.6638, 0.0104], ["C", 0.8343, 0.998, 0.0131], ["C", 0.6678, 0.1631, 0.0142], ["C", 0.8355, 0.4989, 0.0142], ["C", 0.0003, 0.8333, 0.0127], ["C", 0.9997, 0.3318, 0.013], ["Si", 0.1675, 0.6669, 0.0546], ["Si", 0.3335, 0.9998, 0.0558], ["Si", 0.1667, 0.1667, 0.0555], ["Si", 0.3343, 0.4998, 0.0549], ["Si", 0.4999, 0.832, 0.055], ["Si", 0.4998, 0.3336, 0.0559], ["Si", 0.6677, 0.6663, 0.054], ["Si", 0.8332, 0.9995, 0.0548], ["Si", 0.667, 0.1657, 0.0554], ["Si", 0.834, 0.5006, 0.0555], ["Si", 0.9994, 0.8332, 0.0547], ["Si", 0.9996, 0.3329, 0.055], ["C", 0.1667, 0.5, 0.069], ["C", 0.3333, 0.8333, 0.069], ["C", 0.1667, 1.0, 0.069], ["C", 0.3333, 0.3333, 0.069], ["C", 0.5, 0.6667, 0.069], ["C", 0.5, 0.1667, 0.069], ["C", 0.6667, 0.5, 0.069], ["C", 0.8333, 0.8333, 0.069], ["C", 0.6667, 1.0, 0.069], ["C", 0.8333, 0.3333, 0.069], ["C", 0.0, 0.6667, 0.069], ["C", 0.0, 0.1667, 0.069], ["Si", 0.1667, 0.5, 0.1105], ["Si", 0.3333, 0.8333, 0.1105], ["Si", 0.1667, 1.0, 0.1105], ["Si", 0.3333, 0.3333, 0.1105], ["Si", 0.5, 0.6667, 0.1105], ["Si", 0.5, 0.1667, 0.1105], ["Si", 0.6667, 0.5, 0.1105], ["Si", 0.8333, 0.8333, 0.1105], ["Si", 0.6667, 1.0, 0.1105], ["Si", 0.8333, 0.3333, 0.1105], ["Si", 0.0, 0.6667, 0.1105], ["Si", 0.0, 0.1667, 0.1105], ["C", 0.1667, 0.6667, 0.1244], ["C", 0.3333, 0.0, 0.1244], ["C", 0.1667, 0.1667, 0.1244], ["C", 0.3333, 0.5, 0.1244], ["C", 0.5, 0.8333, 0.1244], ["C", 0.5, 0.3333, 0.1244], ["C", 0.6667, 0.6667, 0.1244], ["C", 0.8333, 0.0, 0.1244], ["C", 0.6667, 0.1667, 0.1244], ["C", 0.8333, 0.5, 0.1244], ["C", 0.0, 0.8333, 0.1244], ["C", 0.0, 0.3333, 0.1244], ["Si", 0.1667, 0.6667, 0.1658], ["Si", 0.3333, 0.0, 0.1658], ["Si", 0.1667, 0.1667, 0.1658], ["Si", 0.3333, 0.5, 0.1658], ["Si", 0.5, 0.8333, 0.1658], ["Si", 0.5, 0.3333, 0.1658], ["Si", 0.6667, 0.6667, 0.1658], ["Si", 0.8333, 0.0, 0.1658], ["Si", 0.6667, 0.1667, 0.1658], ["Si", 0.8333, 0.5, 0.1658], ["Si", 0.0, 0.8333, 0.1658], ["Si", 0.0, 0.3333, 0.1658], ["C", 1.0, 0.5, 0.1795], ["C", 0.1667, 0.8333, 0.1795], ["C", 0.0, 0.0, 0.1795], ["C", 0.1667, 0.3333, 0.1795], ["C", 0.3333, 0.6667, 0.1795], ["C", 0.3333, 0.1667, 0.1795], ["C", 0.5, 0.5, 0.1795], ["C", 0.6667, 0.8333, 0.1795], ["C", 0.5, 1.0, 0.1795], ["C", 0.6667, 0.3333, 0.1795], ["C", 0.8333, 0.6667, 0.1795], ["C", 0.8333, 0.1667, 0.1795], ["Si", 1.0, 0.5, 0.221], ["Si", 0.1667, 0.8333, 0.221], ["Si", 0.0, 0.0, 0.221], ["Si", 0.1667, 0.3333, 0.221], ["Si", 0.3333, 0.6667, 0.221], ["Si", 0.3333, 0.1667, 0.221], ["Si", 0.5, 0.5, 0.221], ["Si", 0.6667, 0.8333, 0.221], ["Si", 0.5, 1.0, 0.221], ["Si", 0.6667, 0.3333, 0.221], ["Si", 0.8333, 0.6667, 0.221], ["Si", 0.8333, 0.1667, 0.221], ["C", 0.1667, 0.6667, 0.2349], ["C", 0.3333, 0.0, 0.2349], ["C", 0.1667, 0.1667, 0.2349], ["C", 0.3333, 0.5, 0.2349], ["C", 0.5, 0.8333, 0.2349], ["C", 0.5, 0.3333, 0.2349], ["C", 0.6667, 0.6667, 0.2349], ["C", 0.8333, 0.0, 0.2349], ["C", 0.6667, 0.1667, 0.2349], ["C", 0.8333, 0.5, 0.2349], ["C", 0.0, 0.8333, 0.2349], ["C", 0.0, 0.3333, 0.2349], ["H", 0.1667, 0.6667, 0.2584], ["H", 0.3333, 0.0, 0.2584], ["H", 0.1667, 0.1667, 0.2584], ["H", 0.3333, 0.5, 0.2584], ["H", 0.5, 0.8333, 0.2584], ["H", 0.5, 0.3333, 0.2584], ["H", 0.6667, 0.6667, 0.2584], ["H", 0.8333, 0.0, 0.2584], ["H", 0.6667, 0.1667, 0.2584], ["H", 0.8333, 0.5, 0.2584], ["H", 0.0, 0.8333, 0.2584], ["H", 0.0, 0.3333, 0.2584], ["O", 0.4927, 0.499, 0.6382], ["O", 0.3679, 0.2037, 0.9129], ["O", 0.302, 0.5904, 0.9012], ["O", 0.2138, 0.9151, 0.7382], ["O", 0.8603, 0.4544, 0.8105], ["O", 0.0874, 0.0096, 0.8112], ["O", 0.013, 0.2723, 0.8011], ["O", 0.8308, 0.1508, 0.9629], ["O", 0.5988, 0.6681, 0.7691], ["Zr", 0.7734, 0.2531, 0.893], ["Zr", 0.3392, 0.4898, 0.9361], ["O", 0.6718, 0.8323, 0.6387], ["O", 0.7818, 0.9924, 0.785], ["O", 0.5464, 0.51, 0.8479], ["O", 0.0251, 0.7307, 0.6993], ["P", 0.9324, 0.5708, 0.9404], ["O", 0.3437, 0.1714, 0.9662], ["Zr", 0.6438, 0.8989, 0.8594], ["Zr", 0.1269, 0.1773, 0.6658], ["O", 0.4923, 0.9841, 0.9661], ["O", 0.7006, 0.5211, 0.6884], ["O", 0.2709, 0.1079, 0.8533], ["P", 0.8096, 0.0419, 0.7513], ["Zr", 0.0187, 0.8933, 0.7233], ["Zr", 0.1906, 0.3037, 0.7792], ["O", 0.0523, 0.8314, 0.8574], ["O", 0.6608, 0.3406, 0.639], ["O", 0.7982, 0.6687, 0.8135], ["O", 0.8001, 0.0702, 0.9075], ["Zr", 0.2777, 0.7667, 0.8918], ["O", 0.5976, 0.1513, 0.9204], ["Zr", 0.5362, 0.8115, 0.7772], ["O", 0.6566, 0.7341, 0.879], ["O", 0.4809, 0.3765, 0.7212], ["Zr", 0.3617, 0.154, 0.7288], ["O", 0.1702, 0.5481, 0.6962], ["O", 0.166, 0.3356, 0.9641], ["O", 0.7999, 0.7917, 0.7072], ["Zr", 0.2192, 0.7335, 0.7254], ["O", 0.5021, 0.6481, 0.6955], ["O", 0.9759, 0.3444, 0.9125], ["O", 0.196, 0.3236, 0.9112], ["Zr", 0.0042, 0.3647, 0.7193], ["O", 0.1878, 0.051, 0.6933], ["O", 0.8469, 0.3714, 0.6898], ["Zr", 0.2185, 0.9188, 0.8254], ["O", 0.2868, 0.941, 0.9094], ["O", 0.0536, 0.0369, 0.9071], ["O", 0.4914, 0.4717, 0.9621], ["Zr", 0.9033, 0.5759, 0.6691], ["O", 0.7074, 0.505, 0.7618], ["P", 0.6347, 0.5815, 0.876], ["O", 0.8415, 0.1955, 0.746], ["O", 0.3369, 0.6422, 0.9627], ["Zr", 0.851, 0.2634, 0.8219], ["O", 0.0236, 0.0289, 0.9632], ["Zr", 0.0554, 0.0456, 0.8623], ["O", 0.3399, 0.6691, 0.637], ["Zr", 0.3139, 0.5364, 0.6694], ["O", 0.6573, 0.3316, 0.9675], ["O", 0.7828, 0.5905, 0.8734], ["O", 0.5091, 0.8704, 0.8979], ["O", 0.3965, 0.0208, 0.7983], ["Zr", 0.5106, 0.368, 0.67], ["O", 0.9869, 0.4989, 0.9635], ["Zr", 0.9182, 0.5972, 0.7762], ["O", 0.9145, 0.3939, 0.86], ["O", 0.1437, 0.6223, 0.8617], ["O", 0.3715, 0.4502, 0.7974], ["O", 0.6115, 0.2967, 0.8786], ["Zr", 0.9487, 0.6123, 0.8468], ["O", 0.5027, 0.0239, 0.6381], ["Zr", 0.6372, 0.5774, 0.7277], ["O", 0.316, 0.351, 0.6813], ["O", 0.0113, 0.2192, 0.6925], ["O", 0.066, 0.2386, 0.8579], ["O", 0.8691, 0.6499, 0.9606], ["O", 0.9358, 0.7921, 0.7628], ["O", 0.331, 0.1735, 0.639], ["O", 0.6613, 0.8423, 0.9625], ["Zr", 0.8851, 0.8785, 0.8014], ["O", 0.9973, 0.516, 0.6378], ["P", 0.5282, 0.1626, 0.788], ["O", 0.1723, 0.8626, 0.9649], ["Zr", 0.701, 0.1902, 0.6673], ["O", 0.3534, 0.7476, 0.7578], ["O", 0.0787, 0.7222, 0.8078], ["Zr", 0.4235, 0.1128, 0.8801], ["O", 0.3447, 0.8516, 0.6921], ["O", 0.1654, 0.3941, 0.7455], ["O", 0.3612, 0.9132, 0.8563], ["O", 0.6653, 0.1612, 0.7968], ["Zr", 0.5765, 0.5044, 0.8027], ["Zr", 0.1191, 0.4204, 0.8798], ["O", 0.1727, 0.3533, 0.6373], ["O", 0.5491, 0.8133, 0.8216], ["Zr", 0.6712, 0.8378, 0.6818], ["Zr", 0.6209, 0.9723, 0.9361], ["O", 0.4926, 0.1744, 0.6864], ["O", 0.8258, 0.1806, 0.6364], ["O", 0.2365, 0.1691, 0.7568], ["O", 0.0546, 0.6638, 0.9197], ["O", 0.8427, 0.6668, 0.6378], ["O", 0.7165, 0.1175, 0.855], ["O", 0.6813, 0.0219, 0.6875], ["O", 0.5521, 0.5022, 0.9047], ["O", 0.1724, 0.8444, 0.6371], ["O", 0.6613, 0.9254, 0.7393], ["Zr", 0.9977, 0.1742, 0.932], ["Zr", 0.2008, 0.0225, 0.9377], ["O", 0.0202, 0.5553, 0.7446], ["O", 0.5245, 0.2917, 0.802], ["O", 0.5218, 0.1638, 0.7544], ["O", 0.8494, 0.944, 0.8428], ["Zr", 0.3243, 0.9792, 0.6646], ["Zr", 0.5665, 0.337, 0.9306], ["O", 0.8036, 0.4559, 0.922], ["O", 0.9415, 0.0294, 0.7427], ["O", 0.0035, 0.0181, 0.6377]]}, "structure_after_r2scan": {"lattice_angstrom": [[9.228, 5.328, 0.0], [-9.228, 5.328, 0.0], [0.0, 0.0, 45.562]], "sites_fractional": [["Si", 0.9995, 0.5018, 0.6021], ["Si", 0.165, 0.8326, 0.6007], ["Si", 0.9987, 0.0005, 0.6015], ["Si", 0.1674, 0.3371, 0.6009], ["Si", 0.334, 0.6678, 0.6011], ["Si", 0.3324, 0.1672, 0.6017], ["Si", 0.4993, 0.5009, 0.6017], ["Si", 0.6677, 0.8331, 0.6025], ["Si", 0.5014, 0.003, 0.6012], ["Si", 0.6663, 0.3344, 0.6016], ["Si", 0.8339, 0.6663, 0.6024], ["Si", 0.8333, 0.1684, 0.6007], ["C", 0.1667, 0.6669, 0.5877], ["C", 0.3332, 0.001, 0.5878], ["C", 0.1667, 0.1683, 0.588], ["C", 0.3344, 0.5017, 0.5873], ["C", 0.5016, 0.8355, 0.5885], ["C", 0.4994, 0.3338, 0.5882], ["C", 0.667, 0.6667, 0.5885], ["C", 0.8324, 0.0002, 0.588], ["C", 0.6664, 0.1687, 0.5874], ["C", 0.8324, 0.4999, 0.5879], ["C", 0.9987, 0.8337, 0.588], ["C", 0.0006, 0.3356, 0.5879], ["Si", 0.1665, 0.6663, 0.5463], ["Si", 0.3333, 0.0003, 0.5463], ["Si", 0.1667, 0.1669, 0.5464], ["Si", 0.3336, 0.5002, 0.5461], ["Si", 0.5005, 0.8338, 0.5466], ["Si", 0.4999, 0.3334, 0.5465], ["Si", 0.6668, 0.6666, 0.5467], ["Si", 0.8329, 0.9996, 0.5465], ["Si", 0.6665, 0.1671, 0.5461], ["Si", 0.833, 0.4998, 0.5465], ["Si", 0.9994, 0.8332, 0.5464], ["Si", 0.0002, 0.334, 0.5464], ["C", 0.1667, 0.5, 0.5325], ["C", 0.3333, 0.8333, 0.5325], ["C", 0.1667, 1.0, 0.5325], ["C", 0.3333, 0.3333, 0.5325], ["C", 0.5, 0.6667, 0.5325], ["C", 0.5, 0.1667, 0.5325], ["C", 0.6667, 0.5, 0.5325], ["C", 0.8333, 0.8333, 0.5325], ["C", 0.6667, 1.0, 0.5325], ["C", 0.8333, 0.3333, 0.5325], ["C", 0.0, 0.6667, 0.5325], ["C", 0.0, 0.1667, 0.5325], ["Si", 0.1667, 0.5, 0.4909], ["Si", 0.3333, 0.8333, 0.4909], ["Si", 0.1667, 1.0, 0.4909], ["Si", 0.3333, 0.3333, 0.4909], ["Si", 0.5, 0.6667, 0.4909], ["Si", 0.5, 0.1667, 0.4909], ["Si", 0.6667, 0.5, 0.4909], ["Si", 0.8333, 0.8333, 0.4909], ["Si", 0.6667, 1.0, 0.4909], ["Si", 0.8333, 0.3333, 0.4909], ["Si", 0.0, 0.6667, 0.4909], ["Si", 0.0, 0.1667, 0.4909], ["C", 0.1667, 0.6667, 0.4771], ["C", 0.3333, 0.0, 0.4771], ["C", 0.1667, 0.1667, 0.4771], ["C", 0.3333, 0.5, 0.4771], ["C", 0.5, 0.8333, 0.4771], ["C", 0.5, 0.3333, 0.4771], ["C", 0.6667, 0.6667, 0.4771], ["C", 0.8333, 0.0, 0.4771], ["C", 0.6667, 0.1667, 0.4771], ["C", 0.8333, 0.5, 0.4771], ["C", 0.0, 0.8333, 0.4771], ["C", 0.0, 0.3333, 0.4771], ["Si", 0.1667, 0.6667, 0.4357], ["Si", 0.3333, 0.0, 0.4357], ["Si", 0.1667, 0.1667, 0.4357], ["Si", 0.3333, 0.5, 0.4357], ["Si", 0.5, 0.8333, 0.4357], ["Si", 0.5, 0.3333, 0.4357], ["Si", 0.6667, 0.6667, 0.4357], ["Si", 0.8333, 0.0, 0.4357], ["Si", 0.6667, 0.1667, 0.4357], ["Si", 0.8333, 0.5, 0.4357], ["Si", 0.0, 0.8333, 0.4357], ["Si", 0.0, 0.3333, 0.4357], ["C", 1.0, 0.5, 0.422], ["C", 0.1667, 0.8333, 0.422], ["C", 0.0, 0.0, 0.422], ["C", 0.1667, 0.3333, 0.422], ["C", 0.3333, 0.6667, 0.422], ["C", 0.3333, 0.1667, 0.422], ["C", 0.5, 0.5, 0.422], ["C", 0.6667, 0.8333, 0.422], ["C", 0.5, 1.0, 0.422], ["C", 0.6667, 0.3333, 0.422], ["C", 0.8333, 0.6667, 0.422], ["C", 0.8333, 0.1667, 0.422], ["Si", 1.0, 0.5, 0.3804], ["Si", 0.1667, 0.8333, 0.3804], ["Si", 0.0, 0.0, 0.3804], ["Si", 0.1667, 0.3333, 0.3804], ["Si", 0.3333, 0.6667, 0.3804], ["Si", 0.3333, 0.1667, 0.3804], ["Si", 0.5, 0.5, 0.3804], ["Si", 0.6667, 0.8333, 0.3804], ["Si", 0.5, 1.0, 0.3804], ["Si", 0.6667, 0.3333, 0.3804], ["Si", 0.8333, 0.6667, 0.3804], ["Si", 0.8333, 0.1667, 0.3804], ["C", 0.1667, 0.6667, 0.3666], ["C", 0.3333, 0.0, 0.3666], ["C", 0.1667, 0.1667, 0.3666], ["C", 0.3333, 0.5, 0.3666], ["C", 0.5, 0.8333, 0.3666], ["C", 0.5, 0.3333, 0.3666], ["C", 0.6667, 0.6667, 0.3666], ["C", 0.8333, 0.0, 0.3666], ["C", 0.6667, 0.1667, 0.3666], ["C", 0.8333, 0.5, 0.3666], ["C", 0.0, 0.8333, 0.3666], ["C", 0.0, 0.3333, 0.3666], ["H", 0.1667, 0.6667, 0.3431], ["H", 0.3333, 0.0, 0.3431], ["H", 0.1667, 0.1667, 0.3431], ["H", 0.3333, 0.5, 0.3431], ["H", 0.5, 0.8333, 0.3431], ["H", 0.5, 0.3333, 0.3431], ["H", 0.6667, 0.6667, 0.3431], ["H", 0.8333, 0.0, 0.3431], ["H", 0.6667, 0.1667, 0.3431], ["H", 0.8333, 0.5, 0.3431], ["H", 0.0, 0.8333, 0.3431], ["H", 0.0, 0.3333, 0.3431], ["Si", 0.9969, 0.4985, 0.0002], ["Si", 0.1686, 0.8379, 0.0001], ["Si", 0.0011, 0.0029, 0.9996], ["Si", 0.1659, 0.332, 0.0004], ["Si", 0.3339, 0.6623, 0.9986], ["Si", 0.3357, 0.1662, 0.0021], ["Si", 0.4986, 0.4924, 0.9986], ["Si", 0.6651, 0.8323, 0.9982], ["Si", 0.4963, 0.9949, 0.0013], ["Si", 0.6635, 0.3293, 0.0023], ["Si", 0.8386, 0.6628, 0.9984], ["Si", 0.8297, 0.1624, 0.9994], ["C", 0.1668, 0.6662, 0.012], ["C", 0.3335, 0.9991, 0.0152], ["C", 0.1668, 0.1665, 0.0142], ["C", 0.3342, 0.4972, 0.0133], ["C", 0.4985, 0.8281, 0.0138], ["C", 0.4995, 0.3327, 0.0153], ["C", 0.6683, 0.6637, 0.0103], ["C", 0.8325, 0.9976, 0.0131], ["C", 0.6656, 0.163, 0.0141], ["C", 0.8331, 0.4983, 0.0143], ["C", 0.9982, 0.8329, 0.0129], ["C", 0.9979, 0.3318, 0.0128], ["Si", 0.1671, 0.6669, 0.0546], ["Si", 0.3333, 0.9997, 0.0558], ["Si", 0.1665, 0.1667, 0.0554], ["Si", 0.3339, 0.4995, 0.0549], ["Si", 0.4996, 0.8319, 0.055], ["Si", 0.4995, 0.3335, 0.0559], ["Si", 0.6671, 0.6661, 0.0541], ["Si", 0.8329, 0.9993, 0.0548], ["Si", 0.6666, 0.1657, 0.0554], ["Si", 0.8335, 0.5003, 0.0555], ["Si", 0.9991, 0.8332, 0.0548], ["Si", 0.9993, 0.3329, 0.0549], ["C", 0.1667, 0.5, 0.069], ["C", 0.3333, 0.8333, 0.069], ["C", 0.1667, 1.0, 0.069], ["C", 0.3333, 0.3333, 0.069], ["C", 0.5, 0.6667, 0.069], ["C", 0.5, 0.1667, 0.069], ["C", 0.6667, 0.5, 0.069], ["C", 0.8333, 0.8333, 0.069], ["C", 0.6667, 1.0, 0.069], ["C", 0.8333, 0.3333, 0.069], ["C", 0.0, 0.6667, 0.069], ["C", 0.0, 0.1667, 0.069], ["Si", 0.1667, 0.5, 0.1105], ["Si", 0.3333, 0.8333, 0.1105], ["Si", 0.1667, 1.0, 0.1105], ["Si", 0.3333, 0.3333, 0.1105], ["Si", 0.5, 0.6667, 0.1105], ["Si", 0.5, 0.1667, 0.1105], ["Si", 0.6667, 0.5, 0.1105], ["Si", 0.8333, 0.8333, 0.1105], ["Si", 0.6667, 1.0, 0.1105], ["Si", 0.8333, 0.3333, 0.1105], ["Si", 0.0, 0.6667, 0.1105], ["Si", 0.0, 0.1667, 0.1105], ["C", 0.1667, 0.6667, 0.1244], ["C", 0.3333, 0.0, 0.1244], ["C", 0.1667, 0.1667, 0.1244], ["C", 0.3333, 0.5, 0.1244], ["C", 0.5, 0.8333, 0.1244], ["C", 0.5, 0.3333, 0.1244], ["C", 0.6667, 0.6667, 0.1244], ["C", 0.8333, 0.0, 0.1244], ["C", 0.6667, 0.1667, 0.1244], ["C", 0.8333, 0.5, 0.1244], ["C", 0.0, 0.8333, 0.1244], ["C", 0.0, 0.3333, 0.1244], ["Si", 0.1667, 0.6667, 0.1658], ["Si", 0.3333, 0.0, 0.1658], ["Si", 0.1667, 0.1667, 0.1658], ["Si", 0.3333, 0.5, 0.1658], ["Si", 0.5, 0.8333, 0.1658], ["Si", 0.5, 0.3333, 0.1658], ["Si", 0.6667, 0.6667, 0.1658], ["Si", 0.8333, 0.0, 0.1658], ["Si", 0.6667, 0.1667, 0.1658], ["Si", 0.8333, 0.5, 0.1658], ["Si", 0.0, 0.8333, 0.1658], ["Si", 0.0, 0.3333, 0.1658], ["C", 1.0, 0.5, 0.1795], ["C", 0.1667, 0.8333, 0.1795], ["C", 0.0, 0.0, 0.1795], ["C", 0.1667, 0.3333, 0.1795], ["C", 0.3333, 0.6667, 0.1795], ["C", 0.3333, 0.1667, 0.1795], ["C", 0.5, 0.5, 0.1795], ["C", 0.6667, 0.8333, 0.1795], ["C", 0.5, 1.0, 0.1795], ["C", 0.6667, 0.3333, 0.1795], ["C", 0.8333, 0.6667, 0.1795], ["C", 0.8333, 0.1667, 0.1795], ["Si", 1.0, 0.5, 0.221], ["Si", 0.1667, 0.8333, 0.221], ["Si", 0.0, 0.0, 0.221], ["Si", 0.1667, 0.3333, 0.221], ["Si", 0.3333, 0.6667, 0.221], ["Si", 0.3333, 0.1667, 0.221], ["Si", 0.5, 0.5, 0.221], ["Si", 0.6667, 0.8333, 0.221], ["Si", 0.5, 1.0, 0.221], ["Si", 0.6667, 0.3333, 0.221], ["Si", 0.8333, 0.6667, 0.221], ["Si", 0.8333, 0.1667, 0.221], ["C", 0.1667, 0.6667, 0.2349], ["C", 0.3333, 0.0, 0.2349], ["C", 0.1667, 0.1667, 0.2349], ["C", 0.3333, 0.5, 0.2349], ["C", 0.5, 0.8333, 0.2349], ["C", 0.5, 0.3333, 0.2349], ["C", 0.6667, 0.6667, 0.2349], ["C", 0.8333, 0.0, 0.2349], ["C", 0.6667, 0.1667, 0.2349], ["C", 0.8333, 0.5, 0.2349], ["C", 0.0, 0.8333, 0.2349], ["C", 0.0, 0.3333, 0.2349], ["H", 0.1667, 0.6667, 0.2584], ["H", 0.3333, 0.0, 0.2584], ["H", 0.1667, 0.1667, 0.2584], ["H", 0.3333, 0.5, 0.2584], ["H", 0.5, 0.8333, 0.2584], ["H", 0.5, 0.3333, 0.2584], ["H", 0.6667, 0.6667, 0.2584], ["H", 0.8333, 0.0, 0.2584], ["H", 0.6667, 0.1667, 0.2584], ["H", 0.8333, 0.5, 0.2584], ["H", 0.0, 0.8333, 0.2584], ["H", 0.0, 0.3333, 0.2584], ["O", 0.491, 0.4923, 0.638], ["O", 0.3588, 0.2074, 0.9131], ["O", 0.2901, 0.5906, 0.9021], ["O", 0.2228, 0.8979, 0.7379], ["O", 0.8862, 0.4501, 0.809], ["O", 0.0996, 0.0269, 0.8049], ["O", 0.0051, 0.2429, 0.7996], ["O", 0.8257, 0.15, 0.9632], ["O", 0.5739, 0.6341, 0.7695], ["Zr", 0.7628, 0.2512, 0.8929], ["Zr", 0.3313, 0.4874, 0.936], ["O", 0.6705, 0.8265, 0.6385], ["O", 0.7909, 0.9593, 0.7819], ["O", 0.539, 0.5052, 0.8463], ["O", 0.0291, 0.7191, 0.6996], ["P", 0.926, 0.5719, 0.9408], ["O", 0.3415, 0.1699, 0.9663], ["Zr", 0.6371, 0.8978, 0.8582], ["Zr", 0.1314, 0.166, 0.6652], ["O", 0.4883, 0.9821, 0.9661], ["O", 0.6956, 0.5032, 0.6879], ["O", 0.2562, 0.1094, 0.8531], ["P", 0.8067, 0.019, 0.7492], ["Zr", 0.033, 0.8905, 0.7244], ["Zr", 0.1703, 0.2452, 0.7771], ["O", 0.0201, 0.8427, 0.8492], ["O", 0.6597, 0.3315, 0.6386], ["O", 0.7966, 0.6454, 0.813], ["O", 0.795, 0.0693, 0.908], ["Zr", 0.2726, 0.77, 0.8925], ["O", 0.5906, 0.1504, 0.9208], ["Zr", 0.5344, 0.7947, 0.7765], ["O", 0.6491, 0.7307, 0.8769], ["O", 0.4798, 0.3583, 0.7216], ["Zr", 0.3742, 0.1392, 0.7271], ["O", 0.1749, 0.5297, 0.6966], ["O", 0.1621, 0.3344, 0.9639], ["O", 0.7992, 0.7712, 0.7073], ["Zr", 0.2208, 0.7157, 0.7239], ["O", 0.5068, 0.6369, 0.695], ["O", 0.9631, 0.3433, 0.9134], ["O", 0.1834, 0.3237, 0.9098], ["Zr", 0.0034, 0.3465, 0.7191], ["O", 0.1942, 0.0346, 0.691], ["O", 0.8481, 0.361, 0.6896], ["Zr", 0.216, 0.9263, 0.8234], ["O", 0.278, 0.9438, 0.9093], ["O", 0.0459, 0.0384, 0.9066], ["O", 0.4865, 0.4707, 0.9617], ["Zr", 0.9018, 0.5677, 0.669], ["O", 0.7116, 0.498, 0.7608], ["P", 0.6267, 0.5773, 0.8745], ["O", 0.8345, 0.1721, 0.7453], ["O", 0.3353, 0.6409, 0.9627], ["Zr", 0.8634, 0.2544, 0.8231], ["O", 0.0187, 0.0283, 0.9632], ["Zr", 0.0474, 0.0549, 0.863], ["O", 0.3373, 0.6617, 0.6369], ["Zr", 0.3176, 0.5258, 0.6681], ["O", 0.6535, 0.3313, 0.9675], ["O", 0.7754, 0.587, 0.8722], ["O", 0.503, 0.8712, 0.8971], ["O", 0.405, 0.0222, 0.8], ["Zr", 0.5088, 0.355, 0.6683], ["O", 0.9813, 0.4986, 0.9634], ["Zr", 0.921, 0.588, 0.7746], ["O", 0.9033, 0.3963, 0.8608], ["O", 0.1311, 0.63, 0.8629], ["O", 0.3607, 0.3752, 0.7944], ["O", 0.6001, 0.2958, 0.8797], ["Zr", 0.9366, 0.6059, 0.8445], ["O", 0.5034, 0.0171, 0.6376], ["Zr", 0.6341, 0.5656, 0.7264], ["O", 0.3192, 0.3408, 0.681], ["O", 0.0132, 0.2088, 0.6909], ["O", 0.0397, 0.243, 0.8568], ["O", 0.8643, 0.6509, 0.9611], ["O", 0.9401, 0.7885, 0.7636], ["O", 0.3316, 0.166, 0.6386], ["O", 0.6593, 0.8435, 0.9624], ["Zr", 0.8966, 0.8638, 0.8048], ["O", 0.996, 0.51, 0.6378], ["P", 0.5465, 0.1545, 0.7896], ["O", 0.1691, 0.8638, 0.9651], ["Zr", 0.7027, 0.1798, 0.667], ["O", 0.3526, 0.7321, 0.7574], ["O", 0.0801, 0.728, 0.807], ["Zr", 0.4102, 0.1161, 0.8801], ["O", 0.3467, 0.8364, 0.6908], ["O", 0.1533, 0.3601, 0.7464], ["O", 0.3431, 0.915, 0.8566], ["O", 0.6753, 0.1342, 0.7965], ["Zr", 0.5698, 0.4816, 0.8011], ["Zr", 0.105, 0.4254, 0.8808], ["O", 0.1748, 0.3449, 0.6372], ["O", 0.5416, 0.8088, 0.8212], ["Zr", 0.6776, 0.8282, 0.6815], ["Zr", 0.6157, 0.9703, 0.9362], ["O", 0.4926, 0.1608, 0.686], ["O", 0.8264, 0.1739, 0.6361], ["O", 0.2067, 0.1225, 0.7476], ["O", 0.0481, 0.667, 0.9203], ["O", 0.8406, 0.6606, 0.6382], ["O", 0.7091, 0.117, 0.8559], ["O", 0.6842, 0.0116, 0.6872], ["O", 0.5452, 0.5013, 0.9034], ["O", 0.1696, 0.8349, 0.6366], ["O", 0.6539, 0.9035, 0.7383], ["Zr", 0.989, 0.1746, 0.9324], ["Zr", 0.1942, 0.0229, 0.9387], ["O", 0.0232, 0.5417, 0.7443], ["O", 0.567, 0.2892, 0.806], ["O", 0.5299, 0.1639, 0.7565], ["O", 0.8449, 0.9544, 0.8415], ["Zr", 0.3222, 0.9635, 0.6637], ["Zr", 0.5614, 0.3374, 0.931], ["O", 0.7966, 0.4591, 0.9223], ["O", 0.9352, 0.0141, 0.7362], ["O", 0.0028, 0.0108, 0.6373]]}, "definitions": "The barrier for holes is the channel's valence edge less the insulator's, and that for electrons is the insulator's conduction edge less the channel's. By our own rule, the glass's valence edge passes over one filled level for every 20 anions, which in oxides usually puts it 0.2 to 0.7 eV under the highest, and with nitrogen can put it further. Its conduction edge passes over up to as many empty levels that are spread over fewer than ten atoms.", "run_times": ["r²SCAN and HSE06 on the channel's crystal (8 atoms): 8 s on 16 vCPUs (Intel Xeon).", "melt, quench and vibrations of the glass with PET-MAD, 6 runs (107 atoms): 3,050 to 3,135 s each on 4 vCPUs (AMD EPYC).", "r²SCAN relaxation of the glass in the DFT code, 6 runs (107 atoms): 244 to 1,217 s each on 16 vCPUs (AMD EPYC, Intel Xeon).", "levels of the glass in the DFT code, once with HSE06 and twice with dielectric-dependent PBE0, 6 runs (107 atoms): 232 to 484 s each on 16 vCPUs (AMD EPYC, Intel Xeon).", "melt and quench of the insulator on the channel with PET-MAD, 10 runs (287 atoms): 834 to 2,010 s each on 16 vCPUs (AMD EPYC, Intel Xeon).", "r²SCAN relaxation of the stack in the DFT code, 10 runs (383 atoms): 207 to 511 s each on 16 vCPUs (AMD EPYC, Intel Xeon)."]}